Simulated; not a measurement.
{"formula": "Hg2PO3F", "space_group": "Ibam", "property": "spin–orbit splittings at the band edges", "method": {"name": "r²SCAN with spin–orbit coupling", "program": "dft", "known_error": "In our tests on 11 semiconductors with no atom heavier than tellurium, r²SCAN's split-off energies were typically 5% under the measured ones (in Carrier and Wei, arXiv:cond-mat/0403409), while its gaps are usually too narrow, and its spin splittings have had only one test against measurement (Sakano et al., arXiv:1205.3005)."}, "notes": ["The bands, and so the gap, were made self-consistent with spin–orbit coupling, with no atom moved.", "The crystal has an inversion, which with time reversal keeps every level twofold, so no band's spins are split.", "Coordinates of k are in the reciprocal axes of the conventional cell.", "The remaining notes are on the crystal's structure and ground state.", "The gap in r²SCAN is typically 20 to 30% too narrow, by our tests."], "values": {"r²SCAN_gap_without_the_coupling_eV": 2.03, "r²SCAN_gap_with_the_coupling_eV": 2.05, "valence_top_at": "zone-boundary point k = (0, 1, 0)", "conduction_bottom_at": "zone-boundary point k = (0, 1, 0)", "valence_spin_splitting_meV": 0, "valence_spin_splitting_coefficient_α_eV_Å": 0, "conduction_spin_splitting_meV": 0, "conduction_spin_splitting_coefficient_α_eV_Å": 0}, "structure": {"cell": {"a": 9.245, "b": 12.407, "c": 8.674}, "sites": [["Hg", "16k", 0.2119, 0.1008, 0.2216], ["P", "8j", 0.0464, 0.7461, 0], ["O", "8j", 0.0614, 0.1629, 0], ["O", "16k", 0.137, 0.2591, 0.3532], ["F", "8j", 0.041, 0.3629, 0]], "relaxed_in": "r²SCAN", "starting_structure": "a measured one from the Crystallography Open Database"}, "ground_state": {"method": "r²SCAN", "program": "dft", "energy_above_hull_meV_per_atom": 0, "magnetic_order": "none"}, "notes_on_the_results": {"notes": ["Without the coupling, neither edge is a threefold level that lies clear of the other bands, so no split-off energy is given."]}, "run_times": {"this_property": ["r²SCAN+SOC single point with band energies (28 atoms, 3×3×3 k-mesh, with a search for the band edges over many further k-points): 21 s on 16 vCPUs (AMD EPYC)."]}}